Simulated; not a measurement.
{"property": "core-level binding energies and their shifts (XPS)", "surface": "β-Si₃N₄(0001) with 6.0 NH₂ and 6.0 NH per nm²", "species": "MeCHO (acetaldehyde), after a reaction on the surface. It has become C2H6NO (with NH2 from the slab, bonded to the surface's Si). Within the slab 1 Si–N bond opened.", "structure_from": "r²SCAN+rVV10 in our DFT code relaxed it, after a search with a learned potential. That search was for the whole adsorbate and met this product on the way, so other products may lie lower, and the barrier to it wasn't calculated. In that functional it lies at -1.20 eV from the clean slab and the free adsorbate.", "series": ["Core levels of the products of the adsorption of aldehydes and ketones on β-Si₃N₄(0001) with 6.0 NH₂ and 6.0 NH per nm², changing the groups on the carbonyl", "Core levels of the products of the adsorption of MeCHO on the metals, nitrides and oxides that meet in selective deposition, changing the surface"], "slab": "The slab was cut from the bulk crystal, with five atomic planes. Its lowest layers are held at the bulk's places, and their cut bonds are capped with H. Its top was annealed with the learned potential PET-MAD-S 1.6, and r²SCAN+rVV10 then chose among several forms. Here its cell has 45 Si, 69 N, 49 H, 2 C and O in all, on 1.50 nm², which makes 0.67 of the added species per nm². The crystal's own narrow channels run straight through the slab, to its held back.", "definition": "A binding energy is the energy that takes one electron out of that atom's core shell, with the other electrons relaxed and the nuclei held, as in the main line of an X-ray photoelectron spectrum (XPS). It counts from the clean face's vacuum level, with the substrate's own lines held where they are on the clean face, as spectra are aligned in practice. A measured spectrum counts from the sample's Fermi level, and so lies several eV lower, so it's the distances between the lines here, the substrate's included, that compare with one. A shift is this line less the other, so that a positive one is a higher binding energy. Its initial-state part is the change in the depth of the shell's Kohn–Sham level without a hole, and its final-state part is the rest, which is negative where the hole is better screened. Satellites, multiplets and vibrations are left out.", "method": "Plane-wave PAW DFT in VASP 6.6.1, in r²SCAN, HSE06 and PBEsol, all on that one structure, with a cutoff of 450 eV, real-space projectors, Gaussian smearing of 0.05 eV, the Γ point, and the Coulomb kernel cut off across the vacuum. The PAW files are Si_GW, N_GW, H, C and O. Each energy is the difference of two self-consistent total energies, with and without the hole (ΔSCF). The hole is spherical and has no spin, and the rest of the core is frozen. The runs have no spin. The electron leaves the slab. Our own classical correction turns the thin slab, with a hole in every cell, into a thick solid with one hole. It treats the hole as a charge in a layered dielectric (after Komsa and Pasquarello, Phys. Rev. Lett. 110, 095505, 2013), whose permittivity is the slab's own answer to a field in r²SCAN. With a hole the bands' fillings are held, with few or no empty bands, so VASP's warnings of too few bands and of their order are expected. The energy is minimised until a step gains under 3 meV, or for at most 16 steps (twice, if those still gain over 30), in PBEsol from the ground state's orbitals, and then in each other functional from the last one's. That aims at the state which grows out of the ground state, though where the hole pulls an empty level down, electrons can drift into it. Charges are Bader's, from critic2, and count the hole's own. They're only a rough guide to a shift, since a hole makes its atom's basin swell, and the border between two atoms of one element moves easily. So a species' gain of Bader electrons overstates what the hole draws from the slab, most of all where its atom is bonded to the surface. A bond here is a distance within about 0.4 Å of the sum of two covalent radii.", "scale": "The calculation gives only differences, so each functional is made to match one measured line of each element, which no shift depends on: O 1s at 539.9 eV in H2O gas (as given by Ozaki et al., 2016); C 1s at 290.84 eV in CH4 gas (as given by Wang and Chong, 2025); Si 2p3/2 at 107.1 eV in SiH4 gas (our estimate from the 107.3 eV that Ozaki et al., 2016 give for Si 2p, which we take for the doublet's centre); N 1s at 405.52 eV in NH3 gas (as given by Jana and Herbert, 2023).", "known_errors": "Our lab check was on OH, water and small molecules on oxides, half of them on TiO₂. r²SCAN missed 14 measured shifts between two lines of one element in one sample by 0.30 eV on average, or 11% of their mean size (HSE06 by 0.31 eV and PBEsol by 0.29 eV), and by 1.1 at most, and had the right sign in 14 of the 14 of 0.2 eV or more. It missed 4 distances between lines of unlike elements by 0.34 eV on average, or 0.16% (HSE06 by 0.26 eV and PBEsol by 0.53 eV), and by 0.5 at most. That met our own marks. It had no case like this one, with such a species on this sort of substrate, so these values' errors may be larger. On the molecules by which we chose the PAW files, r²SCAN's shifts differed on average from those of all-electron PySCF, whose whole core relaxes, by 0.03 eV for O (2%; 8 molecules; 0.05 eV in the final-state part alone), 0.05 eV for C (1%; 10 molecules; 0.03 eV in the final-state part alone), 0.18 eV for Si (7%; 6 molecules; 0.11 eV in the final-state part alone) and 0.04 eV for N (1%; 8 molecules; 0.02 eV in the final-state part alone). In tests on a few insulators and semiconductors, a line moved by 0.03 eV on average and 0.16 at most with the holes twice as far apart, at the same coverage (21 holes, in PBEsol); by 0.03 eV on average and 0.10 at most with a thicker slab (9 holes, in PBEsol); by 0.01 eV on average and 0.08 at most with a finer k-mesh (15 holes, in PBEsol); by 0.03 eV on average and 0.13 at most with a cutoff of 600 eV and exact projectors (9 holes, in r²SCAN). Between our thin slabs of one compound, the distance of the substrate's own lines from each other varies by up to about 0.4 eV (0.7 in SrTiO₃). No shift of a surface species from a free molecule was checked against measurements, and such a one also has the error of the face's vacuum level. The lines are for this coverage, and include the field of the species in the other cells. In three PBEsol tests outside metals, a quarter of the coverage moved a line by 0.14 to 0.37 eV, or 14 to 27% of the species' change to the vacuum level. A line also depends on its structure: bonds 0.02 Å shorter moved one molecule's Hf 4f by 0.22 eV.", "substrate": {"about": "Its own lines are of a hole on one atom near the clean slab's middle, which is only 4 Å under its outermost atoms, moved by their initial-state shifts to the mean of that element's atoms there.", "binding_energy_eV": {"Si 2p3/2": {"r²SCAN": 104.67, "HSE06": 104.68, "PBEsol": 104.55}, "N 1s": {"r²SCAN": 400.42, "HSE06": 400.44, "PBEsol": 400.55}}, "standard_deviation_of_those_atoms'_levels_in_r²SCAN_eV": {"Si": 0.05, "N": 0.1}, "electronic_permittivity_in_the_slab's_middle_in_r²SCAN": 4.1, "change_of_the_vacuum_level_from_the_clean_face's_in_r²SCAN_eV": 0.22}, "lines": [{"line": "O 1s", "atom": "O1", "which_is": "O in C2H4O, bonded to C, and to Si of the surface", "atoms_like_it_with_itself": 1, "bond_lengths_ang": {"C": [1.44], "surface Si": [1.65]}, "hydrogen_bonds": ["accepted from N, 2.22 Å from the H"], "height_over_the_clean_face's_outermost_heavy_atom_ang": -0.1, "binding_energy_eV": {"r²SCAN": 535.35, "HSE06": 535.31, "PBEsol": 535.42}, "shifts": [{"from": "free MeCHO's O bonded to C", "eV": {"r²SCAN": -3.1, "HSE06": -3.15, "PBEsol": -3.14}, "initial-state_part_in_r²SCAN_eV": -1.23, "final-state_part_in_r²SCAN_eV": -1.87}], "in_r²SCAN": {"bader_charge_without_and_with_the_hole_e": [-1.41, -0.81], "species'_gain_of_bader_electrons_with_the_hole": 0.33, "correction_for_the_hole's_images_already_included_eV": 2.11}}, {"line": "C 1s", "atom": "C2", "which_is": "C in C2H4O, bonded to H, O and C, and to N of the surface", "atoms_like_it_with_itself": 1, "bond_lengths_ang": {"H": [1.09], "O": [1.44], "C": [1.52], "surface N": [1.44]}, "height_over_the_clean_face's_outermost_heavy_atom_ang": 0.9, "binding_energy_eV": {"r²SCAN": 291.12, "HSE06": 291.18, "PBEsol": 291.06}, "shifts": [{"from": "free MeCHO's C bonded to H, O and C", "eV": {"r²SCAN": -2.95, "HSE06": -2.99, "PBEsol": -2.96}, "initial-state_part_in_r²SCAN_eV": -1.07, "final-state_part_in_r²SCAN_eV": -1.88}], "in_r²SCAN": {"bader_charge_without_and_with_the_hole_e": [0.94, -0.24], "species'_gain_of_bader_electrons_with_the_hole": 0.74, "correction_for_the_hole's_images_already_included_eV": 2.23}}, {"line": "C 1s", "atom": "C3", "which_is": "C in C2H4O, bonded to 3 H and C", "atoms_like_it_with_itself": 1, "bond_lengths_ang": {"H": [1.09, 1.09, 1.09], "C": [1.52]}, "height_over_the_clean_face's_outermost_heavy_atom_ang": 1.9, "binding_energy_eV": {"r²SCAN": 289.08, "HSE06": 289.09, "PBEsol": 289.06}, "shifts": [{"from": "free MeCHO's C bonded to 3 H and C", "eV": {"r²SCAN": -2.39, "HSE06": -2.41, "PBEsol": -2.42}, "initial-state_part_in_r²SCAN_eV": -1.1, "final-state_part_in_r²SCAN_eV": -1.29}], "in_r²SCAN": {"bader_charge_without_and_with_the_hole_e": [0.0, -1.11], "species'_gain_of_bader_electrons_with_the_hole": 0.23, "correction_for_the_hole's_images_already_included_eV": 2.36}}, {"line": "Si 2p3/2", "atom": "Si4", "which_is": "surface Si bonded to 3 N, and to O of the species", "atoms_like_it_with_itself": 1, "bond_lengths_ang": {"N": [1.71, 1.72, 1.73], "species O": [1.65]}, "height_over_the_clean_face's_outermost_heavy_atom_ang": -1.4, "binding_energy_eV": {"r²SCAN": 104.99, "HSE06": 105.01, "PBEsol": 104.86}, "shifts": [{"from": "the substrate's own line", "eV": {"r²SCAN": 0.32, "HSE06": 0.33, "PBEsol": 0.31}, "initial-state_part_in_r²SCAN_eV": 0.1, "final-state_part_in_r²SCAN_eV": 0.22}], "in_r²SCAN": {"bader_charge_without_and_with_the_hole_e": [3.12, 3.16], "correction_for_the_hole's_images_already_included_eV": 1.96}}, {"line": "N 1s", "atom": "N5", "which_is": "surface N bonded to 2 H, and to C of the species", "atoms_like_it_with_itself": 1, "bond_lengths_ang": {"H": [1.01, 1.02], "species C": [1.44]}, "height_over_the_clean_face's_outermost_heavy_atom_ang": 1.7, "binding_energy_eV": {"r²SCAN": 403.13, "HSE06": 403.15, "PBEsol": 403.1}, "shifts": [{"from": "the substrate's own line", "eV": {"r²SCAN": 2.71, "HSE06": 2.71, "PBEsol": 2.55}, "initial-state_part_in_r²SCAN_eV": 1.29, "final-state_part_in_r²SCAN_eV": 1.42}], "in_r²SCAN": {"bader_charge_without_and_with_the_hole_e": [-1.2, -1.21], "correction_for_the_hole's_images_already_included_eV": 2.29}}], "agreement_of_the_functionals": {"shifts_whose_sign_they_agree_on": 5, "shifts_whose_sign_they_disagree_on": 0, "their_mean_span": "0.06 eV, or 3% of the shifts' mean size"}, "clean_face's_top_atoms'_binding_energies_in_r²SCAN_eV": ["N bonded to 2 H and Si, 0.0 Å deep: 402.16", "Si bonded to 4 N, 1.4 Å deep: 104.83", "N bonded to H and 2 Si, 1.5 Å deep: 400.95", "N bonded to 3 Si, 1.2 Å deep: 400.59", "Si bonded to 4 N, 2.9 Å deep: 104.71", "N bonded to 3 Si, 2.9 Å deep: 400.64"], "structure": {"about": "In Å, with z along the outward normal. The atoms with lines are numbered, and the rest of the species and the slab's nearest atoms follow.", "cell_ang": [[13.158, 0.0, 0.0], [-6.579, 11.395, 0.0], [0.0, 0.0, 22.0]], "atoms": ["O1 0.00 0.00 0.00", "C2 0.99 -0.28 1.01", "C3 0.45 -1.32 1.96", "Si4 -0.37 -0.89 -1.34", "N5 1.33 0.91 1.74", "H 0.14 -2.22 1.43", "H -0.43 -0.92 2.48", "H 1.20 -1.59 2.71", "H 1.89 -0.63 0.50", "H 1.65 1.64 1.13", "H 0.51 1.26 2.22", "N 0.34 -2.44 -1.38", "N -2.07 -1.13 -1.22", "N 0.15 -0.12 -2.80", "H 1.81 -2.93 0.22", "H -1.36 1.61 -0.70", "H -0.12 -3.08 -0.73", "H 4.18 -0.71 0.17", "H -2.18 -2.98 0.91", "N 2.18 1.28 -1.43", "H 1.82 1.94 -0.75", "N 4.45 0.26 0.07", "H 4.30 0.76 0.93", "Si -0.34 -0.93 -4.25", "N -2.13 -3.53 0.07", "Si -3.11 0.23 -1.34", "Si -2.72 -2.72 -1.34", "N -2.08 1.60 -1.42", "Si 1.17 1.28 -2.80", "Si 0.83 -3.32 -2.78", "N 2.49 -3.66 0.08", "Si 3.88 1.08 -1.34", "H 2.98 -3.87 0.93"]}, "run_times": ["the ground state of a slab in VASP, in PBEsol and then r²SCAN and then HSE06, with its answer to a field (166 atoms): 2,050 s on 16 vCPUs (AMD EPYC).", "a core hole of a slab in VASP, in PBEsol and then r²SCAN and then HSE06, 5 runs (166 atoms): 742 to 1,154 s each on 16 vCPUs (AMD EPYC, Intel Xeon)."]}